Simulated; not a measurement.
{"title": "Selective deposition: binding and first reactions of Hf(OtBu)₄ [tetrakis(tert-butoxo)hafnium] on amorphous WO₃ with 4.1 OH per nm² (a model of tungsten's native oxide)", "notation": "A star marks what is bound to the surface. OtBu is tert-butoxo.", "series": [{"series": "Selective deposition: Hf(OtBu)₄ [tetrakis(tert-butoxo)hafnium] on each surface", "what_changes": "the surface"}, {"series": "Selective deposition: each precursor on amorphous WO₃ with 4.1 OH per nm² (a model of tungsten's native oxide)", "what_changes": "the precursor"}], "method": {"slab": "The slab is a free film of fixed area, which a learned potential quenched from the melt, gave three split water molecules on top, and annealed. r²SCAN+rVV10 then relaxed it, and found no lower form in three anneals of 2 ps from 700 K. Its lower part is held, and its back is bare. For this record DFT relaxed all but the 41 held atoms of the slab's 105 (W₂₄H₆O₇₅), in a periodic cell of 13.00 by 13.00 Å at 120° (1.46 nm²) that is 35 Å high.", "dft": "Plane-wave PAW DFT, with a cutoff of 540 eV (around which the plane waves fade out), the Γ point alone, Gaussian smearing of 0.01 eV and a dipole correction. Each gas is one molecule in a box, at the same cutoff. Structures were converged on r²SCAN+rVV10's own forces, to 0.03 eV/Å unless a doubt says otherwise, by our optimiser, in which a learned potential only chooses the next point. Each energy is then a single point with a search for lower electronic states, magnetic ones included. The values in HSE06-D3(BJ), optB88-vdW, rev-vdW-DF2 and ωB97M-V are such single points on r²SCAN+rVV10's structures, and not those methods' own minima or saddles.", "search_for_poses": "Poses of the whole molecule were proposed by the learned potential PET-MAD-S 1.6.0 and another learned potential, from 240 starts and by brief heating. DFT relaxed 6 of the lowest. The bound state is the lowest that stayed whole, of those and of the reactions' own starts, and a lower one may exist.", "search_for_reactions": "The sorts of reaction were chosen by rule, from the molecule's groups and the face's sites. Each was searched with the potential PET-MAD (PET-MAD-S 1.6, learned from r²SCAN without spin), with D3(BJ) added, from many docked starts at a few sites of each kind and from the lowest poses, by climbing from half-made bonds and by driving them. A second search with a learned potential proposed further paths. DFT followed the likeliest paths of the likeliest sorts, going by their tops and by how firmly their products are held. A product is its own path's, and a lower one may lie at another site. A saddle has a negative curvature in DFT, and was followed down on both sides. No barrier was searched for between the gas, the bound state and a path's own start. A lower path, or another reaction altogether, may exist.", "warnings": "The optimiser's points go through the program's interface for dynamics, which can warn of a trajectory's energy whenever the search jumps to an unrelated structure. A real change of electronic state at a given structure shows against its single point, and is then listed as a doubt.", "states": "All of these are r²SCAN+rVV10's, unless a key names another method. An atom's number is its place in the cell, and a bonded neighbour is any atom within about 1.3 times the sum of the covalent radii, which at a saddle can be a mere contact. Energies count from the surface before the step, with any arriving gas far away. An imaginary wavenumber is from DFT's curvature along a direction that the optimiser's model gave, so its size is a lower limit. A slab's gap and edges are those of the whole thin slab at its k-points, surface states and underside included, so they aren't the material's own. Where a molecule has no bound empty level, its LUMO is a state of its box. The dipole is the whole cell's, and is positive where its positive end is on top. Positions are those of the molecule and the atoms that hold it, with the vacuum along +z."}, "known_errors": ["This method's transition states missed our check against measurements: r²SCAN+rVV10 put 18 of 19, mostly of small molecules on silicon and metals, lower against the gas than experiments do, and was off by 0.38 eV on average (76% of their mean size, or 3.7 decades in a rate at 250 °C), and rev-vdW-DF2 by 0.30 eV (59%). A second check judged r²SCAN+rVV10's mean errors by pass marks that we fixed beforehand. Its measurements are mostly of small molecules, and its desorptions mostly of weakly bound ones, near 200 K. The 55 free-energy barriers to desorption from metals were 22% off, mostly too high, which passes, but is no better than guessing one value for all (rev-vdW-DF2 was 30% off, mostly too low, and misses). Without Au and Ag r²SCAN+rVV10's error is 32%, which would miss. The 31 on bare oxides and graphite were 18% off, which passes (rev-vdW-DF2 was 29% off, and misses). The 20 prefactors of desorption were 1.5 decades off, mostly too high, which only just passes, but is no better than guessing one value for all. The 16 free-energy barriers to a first reaction on metals were 26% off, mostly too low, which misses (rev-vdW-DF2 was 26% off, mostly too low, and misses). The 14 free-energy barriers to a layer's decomposition on metals were 51% off, mostly too high, which misses, and is no better than guessing one value for all (rev-vdW-DF2 was 50% off, and misses). The worst was four times too high, in a perfect layer that left its fragments no free site, and 3 more layers gave no value. The 10 chances that a precursor reacts at a collision were 4.2 decades off, too high in 8, which misses, and is no better than guessing one value for all (rev-vdW-DF2 was 4.0 decades off, too high in 8, and misses). About half of those references are our estimates from the dose that saturates a face, whereas the calculation is for its best site. The 12 chances that H₂ or CH₄ reacts at a collision with a metal were 1.6 decades off, too high in 12, which passes (rev-vdW-DF2 was 1.0 decades off, too high in 10, and passes). The 43 full layers' densities were 27% off, which misses. On metals the outcome was right for 42 of 43 molecules that react on heating, and 18 of 27 that leave whole, which misses. Another 5 of its slowest cases hadn't ended. No rate was checked for a precursor of Mo, Ru or Hf, on a native oxide, or for any precursor on a layer.", "In r²SCAN+rVV10, 39 bound states moved by 0.02 eV on average (1% of the binding), and by 0.2 eV at most. The tops of 34 fastest reactions moved by 0.11 eV (11% of the barrier): four were lower by 0.1 to 0.5 eV, and three were higher, the worst by 0.8 and 1.2 eV. Once a slower reaction's top fell by 0.5 eV, which made it the fastest. Both searches share their potentials and their rules for sites, so they can miss the same path.", "Outside the rates, energies are electronic ones, extrapolated to no smearing, with no zero-point, thermal or entropy terms and no spin–orbit coupling. They hold for this slab and coverage, and the slab's size wasn't varied for this case.", "The face is one ideal slab, without steps, defects or impurities other than any that its description names, and it carries one such molecule in each cell.", "These are calculated steps on ideal slabs, and no forecast of whether or where a film grows, even where the methods agree. A rule that we built on such steps called 22 of 50 published cases of selective deposition rightly (44%), where always saying “no selectivity” gets 25."], "doubts": ["This is one patch of 1.5 nm² of one glass, whose sites differ from each other and from other patches'. All of its W is W(VI), where a real native oxide has lower oxides and the metal beneath it, which can take or give electrons.", "Some of these results are doubtful; see the notes after them."], "binding": {"value": {"quantity": "adsorption energy, which is negative where it binds. With its sign turned it's the barrier to desorption, if none lies in the way of adsorption", "eV": {"r²SCAN+rVV10": -1.46, "HSE06-D3(BJ)": -1.39, "optB88-vdW": -1.77, "rev-vdW-DF2": -1.21, "ωB97M-V": -1.54}, "agreement": "The slab's 5 methods with dispersion agree on the sign, and span 0.56 eV, or 38% of r²SCAN+rVV10's value."}, "relaxed_poses_above_the_lowest_in_r²SCAN+rVV10_eV": "0.00 (it reacted), 0.00 (it reacted), 0.64, 0.64, 0.67, 0.86. These are the relaxations' own energies, before any search for a lower magnetic state.", "held_by": "1 hydrogen bond between its O and the face's H", "shortest_distances_Å": {"its O to the face's H": 1.6}, "its_most_stretched_bond": "Hf–O, by 5%", "states": {"the surface alone": {"bonded_neighbours_Å": {"H104": "O103 0.98"}, "bader_charges_e": {"H104": 0.65}, "gap_eV": {"r²SCAN+rVV10": 2.83, "HSE06-D3(BJ)": 3.83}, "band_edges_from_the_vacuum_eV": {"r²SCAN+rVV10": {"highest_filled": -8.19, "lowest_empty": -5.36}, "HSE06-D3(BJ)": {"highest_filled": -8.97, "lowest_empty": -5.14}}, "dipole_e_Å": 0.36}, "the free molecule": {"bonded_neighbours_Å": {"Hf106": "O111 1.92, O153 1.92, O125 1.92, O139 1.92", "O111": "C108 1.41, Hf106 1.92"}, "bader_charges_e": {"Hf106": 2.64, "O111": -1.27}, "homo_lumo_gap_eV": {"r²SCAN+rVV10": 5.77, "HSE06-D3(BJ)": 6.29}}, "the bound molecule": {"bonded_neighbours_Å": {"H104": "O103 1.02", "Hf106": "O139 1.91, O153 1.91, O125 1.92, O111 2.02", "O111": "C108 1.46, Hf106 2.02"}, "bader_charges_e": {"H104": 0.66, "Hf106": 2.62, "O111": -1.22, "sum over the atoms from the gas": 0.11}, "gap_eV": {"r²SCAN+rVV10": 1.69, "HSE06-D3(BJ)": 2.66}, "dipole_e_Å": 1.02}}, "vibrations": {"method": "r²SCAN+rVV10, harmonic, with imaginary wavenumbers written as negative", "moving_atoms": "C16H37HfO4", "zero_point_energy_less_the_reactants_eV": 0.06, "wavenumbers_per_cm": [3140, 3132, 3126, 3122, 3115, 3112, 3110, 3109, 3106, 3103, 3102, 3102, 3101, 3100, 3099, 3097, 3095, 3093, 3093, 3091, 3090, 3090, 3087, 3074, 3034, 3033, 3024, 3023, 3020, 3018, 3017, 3015, 3014, 3013, 3009, 2992, 2606, 1509, 1508, 1506, 1504, 1501, 1492, 1490, 1489, 1489, 1487, 1486, 1484, 1477, 1475, 1474, 1473, 1473, 1472, 1467, 1466, 1462, 1461, 1458, 1457, 1411, 1407, 1404, 1402, 1384, 1381, 1380, 1379, 1377, 1376, 1375, 1373, 1266, 1261, 1257, 1255, 1254, 1253, 1252, 1251, 1224, 1194, 1190, 1187, 1123, 1068, 1052, 1045, 1045, 1044, 1043, 1043, 1042, 1041, 1025, 1010, 987, 958, 953, 951, 949, 923, 916, 916, 913, 913, 912, 911, 910, 885, 797, 794, 794, 775, 576, 555, 537, 534, 482, 479, 478, 474, 469, 468, 465, 460, 396, 362, 359, 357, 356, 350, 349, 348, 325, 309, 299, 299, 295, 287, 285, 281, 281, 270, 268, 250, 244, 242, 225, 223, 162, 158, 150, 145, 134, 109, 96, 89, 84, 81, 76, 66, 59, 57, 50, 45, 43, 38, 34, 23, 20, 15, 5]}, "positions_Å": "O103 -5.23 15.97 15.92; H104 -5.77 16.43 16.65; Hf106 -4.78 16.08 19.33; C107 -6.61 19.20 17.98; C108 -7.16 17.88 18.48; C109 -8.50 17.57 17.83; C110 -7.31 17.91 20.00; O111 -6.22 16.82 18.14; H112 -7.26 20.02 18.27; H113 -5.61 19.38 18.39; H114 -6.54 19.19 16.89; H115 -8.39 17.50 16.75; H116 -9.21 18.37 18.05; H117 -8.90 16.62 18.20; H118 -7.66 16.95 20.38; H119 -8.02 18.68 20.29; H120 -6.35 18.16 20.48; C121 -2.16 13.43 19.46; C122 -3.34 13.33 18.50; C123 -4.40 12.36 19.01; C124 -2.86 12.92 17.12; O125 -3.94 14.63 18.40; H126 -2.50 13.76 20.45; H127 -1.67 12.47 19.57; H128 -1.44 14.16 19.08; H129 -3.99 11.35 19.09; H130 -4.76 12.68 19.99; H131 -5.25 12.34 18.33; H132 -3.69 12.88 16.42; H133 -2.13 13.65 16.74; H134 -2.38 11.94 17.15; C135 -2.38 19.45 19.01; C136 -2.35 18.23 19.93; C137 -1.16 17.33 19.62; C138 -2.33 18.66 21.40; O139 -3.54 17.48 19.72; H140 -1.49 20.07 19.17; H141 -2.39 19.13 17.97; H142 -3.26 20.05 19.21; H143 -1.24 16.95 18.60; H144 -1.13 16.49 20.30; H145 -0.22 17.88 19.70; H146 -1.44 19.24 21.62; H147 -3.21 19.28 21.62; H148 -2.35 17.79 22.05; C149 -6.86 14.24 22.52; C150 -5.62 15.11 22.36; C151 -4.38 14.38 22.86; C152 -5.78 16.43 23.10; O153 -5.44 15.38 20.98; H154 -7.04 13.99 23.56; H155 -7.73 14.76 22.13; H156 -6.74 13.31 21.96; H157 -4.46 14.14 23.93; H158 -3.49 14.99 22.71; H159 -4.24 13.44 22.32; H160 -5.88 16.27 24.18; H161 -6.68 16.96 22.75; H162 -4.92 17.07 22.93"}, "notes_on_the_binding": ["HSE06-D3(BJ)'s values are less sure, since the program warned of the surface alone and the bound molecule (dispersion reference change)."], "reactions": [{"sort": "exchange of its OtBu with the face's O–H", "equation": "O–H* + Hf(OtBu)₄ → O–Hf(OtBu)₃* + tBuOH", "reacting_bonds": {"where_the_path's_search_began": "at an O atom bonded to one W, with the proton of a neighbour, an OH bonded to one W", "bonds_to_form": ["H102–O139", "Hf106–O55"], "bonds_to_break": ["O56–H102"], "bonds_free_to_break_or_stay": ["Hf106–O139"]}, "outcome": "No barrier was found along this path. DFT followed it downhill to the reacted state. It starts 0.40 eV below the reactants apart, with the gas's nearest atom 2.9 Å from one of the surface's. The product has a lower form, which DFT relaxed from another start, and the way to it wasn't calculated.", "values": [{"quantity": "reaction energy with all the products on the surface, from the reactants apart", "eV": {"r²SCAN+rVV10": -2.09, "HSE06-D3(BJ)": -2.03, "optB88-vdW": -2.31, "rev-vdW-DF2": -1.75, "ωB97M-V": -2.18}, "agreement": "The slab's 5 methods with dispersion agree on the sign, and span 0.56 eV, or 27% of r²SCAN+rVV10's value."}, {"quantity": "reaction energy with the by-product in the gas, from the reactants apart", "eV": {"r²SCAN+rVV10": -0.81, "HSE06-D3(BJ)": -0.92, "optB88-vdW": -0.91, "rev-vdW-DF2": -0.56, "ωB97M-V": -0.92}, "agreement": "The slab's 5 methods with dispersion agree on the sign, and span 0.36 eV, or 44% of r²SCAN+rVV10's value."}, {"quantity": "the same, with the product in its settled form", "eV": {"r²SCAN+rVV10": -1.7, "HSE06-D3(BJ)": -1.79, "optB88-vdW": -1.78, "rev-vdW-DF2": -1.43, "ωB97M-V": -1.69}, "agreement": "The slab's 5 methods with dispersion agree on the sign, and span 0.36 eV, or 21% of r²SCAN+rVV10's value."}, {"quantity": "desorption energy of the by-product, which includes the surface's relaxation afterwards, with no barrier searched for", "eV": {"r²SCAN+rVV10": 1.29, "HSE06-D3(BJ)": 1.11, "optB88-vdW": 1.4, "rev-vdW-DF2": 1.19, "ωB97M-V": 1.26}, "agreement": "The slab's 5 methods with dispersion agree on the sign, and span 0.29 eV, or 22% of r²SCAN+rVV10's value."}], "notes": ["HSE06-D3(BJ)'s values are less sure, since the program warned of the surface before the step, the path's end, the surface after the step and the settled product (dispersion reference change)."], "states": [{"state": "the path's start", "is": "no minimum, but the point from which DFT's free relaxation began, as the potential's search placed it", "energy_eV": -0.4, "lengths_Å": {"H102–O139": 3.58, "Hf106–O55": 4.3, "O56–H102": 0.98, "Hf106–O139": 1.95}}, {"state": "the path's end", "is": "a minimum", "energy_eV": -2.09, "lengths_Å": {"H102–O139": 1.0, "Hf106–O55": 2.22, "O56–H102": 1.56, "Hf106–O139": 2.23}, "bonded_neighbours_Å": {"O55": "W17 1.76, Hf106 2.22", "O56": "W73 1.74", "H102": "O139 1.00", "Hf106": "O111 1.90, O153 1.91, O125 1.94, O55 2.22, O139 2.23", "O139": "H102 1.00, C136 1.49, Hf106 2.23"}, "bader_charges_e": {"O55": -1.05, "O56": -0.97, "H102": 0.66, "Hf106": 2.66, "O139": -1.22}, "gap_eV": {"r²SCAN+rVV10": 1.85, "HSE06-D3(BJ)": 2.81}, "dipole_e_Å": 1.25}, {"state": "the surface after the step", "is": "a minimum", "lengths_Å": {"Hf106–O55": 2.12}, "bonded_neighbours_Å": {"O55": "W17 1.78, Hf106 2.12", "O56": "W73 1.71", "Hf106": "O125 1.90, O153 1.90, O111 1.92, O55 2.12, O18 2.42"}, "bader_charges_e": {"O55": -1.06, "O56": -0.86, "Hf106": 2.64}, "gap_eV": {"r²SCAN+rVV10": 1.77, "HSE06-D3(BJ)": 2.73}, "band_edges_from_the_vacuum_eV": {"r²SCAN+rVV10": {"highest_filled": -6.31, "lowest_empty": -4.54}, "HSE06-D3(BJ)": {"highest_filled": -7.08, "lowest_empty": -4.35}}, "dipole_e_Å": 1.04, "other_bonds_since_the_reactants": "O18–Hf106 formed"}, {"state": "the leaving gas", "is": "a molecule of C₄H₁₀O", "lengths_Å": {"H102–O139": 0.96}, "bonded_neighbours_Å": {"H102": "O139 0.96", "O139": "H102 0.96, C136 1.44"}, "bader_charges_e": {"H102": 0.55, "O139": -1.11}, "homo_lumo_gap_eV": {"r²SCAN+rVV10": 6.24, "HSE06-D3(BJ)": 6.83}}, {"state": "the settled product", "bonded_neighbours_Å": {"O55": "W17 1.74, Hf106 2.26", "O56": "W73 1.80, Hf106 2.07", "Hf106": "O153 1.91, O125 1.92, O111 1.98, O56 2.07, O55 2.26"}, "bader_charges_e": {"O55": -1.01, "O56": -1.11, "Hf106": 2.66}, "gap_eV": {"r²SCAN+rVV10": 1.58, "HSE06-D3(BJ)": 2.53}, "dipole_e_Å": 0.89}], "positions_Å": {"the surface after the step": "W17 11.73 0.41 15.58; O18 13.30 -0.81 16.23; O55 11.59 0.70 17.33; O56 10.02 3.70 16.59; W73 10.11 3.77 14.88; Hf106 13.18 -0.04 18.52; C107 16.99 1.48 17.25; C108 16.05 1.46 18.45; C109 15.63 2.88 18.82; C110 16.70 0.75 19.63; O111 14.88 0.73 18.08; H112 17.87 2.09 17.46; H113 17.32 0.47 17.00; H114 16.49 1.91 16.38; H115 14.93 2.85 19.67; H116 15.12 3.35 17.98; H117 16.49 3.49 19.09; H118 16.02 0.74 20.48; H119 17.62 1.26 19.93; H120 16.94 -0.28 19.36; C121 11.60 3.01 20.41; C122 12.00 1.69 21.07; C123 10.77 0.94 21.56; C124 12.99 1.91 22.20; O125 12.63 0.89 20.08; H126 10.93 2.83 19.57; H127 11.10 3.66 21.13; H128 12.49 3.53 20.04; H129 10.24 1.51 22.33; H130 10.08 0.75 20.74; H131 11.06 -0.02 21.99; H132 13.31 0.95 22.62; H133 13.88 2.44 21.83; H134 12.54 2.51 23.00; C149 14.41 -3.94 19.16; C150 13.31 -3.08 19.77; C151 13.64 -2.71 21.21; C152 11.96 -3.77 19.67; O153 13.23 -1.87 19.02; H154 14.52 -4.88 19.71; H155 14.17 -4.18 18.12; H156 15.37 -3.41 19.18; H157 13.71 -3.60 21.84; H158 12.87 -2.05 21.61; H159 14.60 -2.18 21.25; H160 11.98 -4.72 20.22; H161 11.72 -3.98 18.63; H162 11.18 -3.14 20.10"}}, {"sort": "scission of its Hf–OtBu bond", "equation": "Hf(OtBu)₄ → Hf(OtBu)₃* + OtBu*", "reacting_bonds": {"where_the_path's_search_began": "with the molecule's Hf brought to an O atom bonded to one W, and its O to a W atom bonded to four O, across the bond between those", "bonds_to_form": ["Hf106–O74", "O153–W29"], "bonds_to_break": ["Hf106–O153"], "bonds_free_to_break_or_stay": ["O74–W29"]}, "outcome": "One saddle was found on the path.", "doubts": ["Some of these results are doubtful; see the notes after them."], "values": [{"quantity": "barrier, from the bound molecule to the highest saddle", "eV": {"r²SCAN+rVV10": 0.06, "HSE06-D3(BJ)": 0.01, "optB88-vdW": 0.11, "rev-vdW-DF2": 0.17, "ωB97M-V": 0.2}, "agreement": "The slab's 5 methods with dispersion span 0.19 eV, about a value near zero."}, {"quantity": "energy of the highest saddle, from the reactants apart", "eV": {"r²SCAN+rVV10": -1.4, "HSE06-D3(BJ)": -1.38, "optB88-vdW": -1.65, "rev-vdW-DF2": -1.04, "ωB97M-V": -1.34}, "agreement": "The slab's 5 methods with dispersion agree on the sign, and span 0.61 eV, or 44% of r²SCAN+rVV10's value."}, {"quantity": "reaction energy with all the products on the surface, from the reactants apart", "eV": {"r²SCAN+rVV10": -1.61, "HSE06-D3(BJ)": -1.65, "optB88-vdW": -1.94, "rev-vdW-DF2": -1.32, "ωB97M-V": -1.48}, "agreement": "The slab's 5 methods with dispersion agree on the sign, and span 0.62 eV, or 39% of r²SCAN+rVV10's value."}], "notes": ["HSE06-D3(BJ)'s values are less sure, since the program warned of the surface before the step, the path's start, the saddle and the path's end (dispersion reference change)."], "states": [{"state": "the saddle", "is": "a saddle", "energy_eV": -1.4, "lengths_Å": {"Hf106–O74": 2.02, "O153–W29": 1.93, "Hf106–O153": 2.72, "O74–W29": 1.83}, "angles_deg": {"O153–Hf106–O74": 60, "W29–O74–Hf106": 125, "Hf106–O153–W29": 93, "O74–W29–O153": 81}, "imaginary_wavenumber_per_cm": 29, "bonded_neighbours_Å": {"W29": "O18 1.80, O74 1.83, O63 1.83, O26 1.90, O153 1.93", "O74": "W29 1.83, Hf106 2.02", "Hf106": "O139 1.89, O111 1.93, O125 1.94, O74 2.02, O153 2.72", "O153": "C150 1.47, W29 1.93, Hf106 2.72"}, "bader_charges_e": {"W29": 3.1, "O74": -1.12, "Hf106": 2.64, "O153": -1.14, "sum over the atoms from the gas": 0.27}, "gap_eV": {"r²SCAN+rVV10": 1.8, "HSE06-D3(BJ)": 2.76}, "dipole_e_Å": 0.99}, {"state": "the path's end", "is": "a minimum", "energy_eV": -1.61, "lengths_Å": {"Hf106–O74": 2.01, "O153–W29": 1.85, "Hf106–O153": 3.83, "O74–W29": 1.84}, "bonded_neighbours_Å": {"W29": "O18 1.80, O74 1.84, O153 1.85, O63 1.88, O26 1.89", "O74": "W29 1.84, Hf106 2.01", "Hf106": "O139 1.91, O111 1.91, O125 1.92, O74 2.01", "O153": "C150 1.44, W29 1.85"}, "bader_charges_e": {"W29": 3.12, "O74": -1.17, "Hf106": 2.63, "O153": -1.08, "sum over the atoms from the gas": 0.37}, "gap_eV": {"r²SCAN+rVV10": 2.2, "HSE06-D3(BJ)": 3.15}, "dipole_e_Å": 1.19}], "notes_on_the_results": {"doubts": ["At the path's start Hf106–O153 parted already. No saddle was located for that, and one may lie higher."]}}], "rates": {"about": "Rates are by transition-state theory, from each named method's energies on r²SCAN+rVV10's structures, with a value for each temperature. The spread is the range of the methods' logarithms. rev-vdW-DF2 and optB88-vdW are close kin, so their agreement shows little. Gases are ideal, with their translation, rigid rotation, symmetry number and spin. Calculated vibrations are r²SCAN+rVV10's harmonic ones, of the whole molecule and of the surface's light atoms that it engages. A small imaginary one counts as real, and any under 50 cm⁻¹ is raised to that. Estimated vibrations come from a rule of ours, which turns a gas's rigid motions into soft vibrations and is fitted to calculated ones, so their prefactors are only typical ones. On 919 calculated states, most of them outside that fit, it misses the free energy's thermal part by 12% on average (about 13-fold in a rate at 280 °C), and by far more with bulky ligands, so it's shifted to match a like calculated state where there is one. Every site is taken to cover 0.2 nm², to match the calculated one, to ignore its neighbours and to trap each molecule that strikes it while it's empty. Desorption follows from that by detailed balance. “At once” marks a constant over kT/h, about 10¹³ s⁻¹, where this theory fails and no spread is given. A reaction's rate is how fast an unreacted site is converted for good, if that were its only reaction. A product can fall back until its by-product leaves, or until a further step uses it up, which is assumed to take a second. Only the time that a site spends unreacted is counted, so a rate can exceed that step's. A reaction with no barrier, whose product lies below the bound molecule, is taken straight from the gas, with no wait as that molecule, so its rate is an upper limit. The rate includes the wait for a molecule, so it can't exceed the collisions, and methods that all reach that limit may still differ on the barrier. Tunnelling, other conformers and a weakly bound molecule's free gliding are left out, so the spread isn't the whole error. These are single steps on an ideal face, and not rates of growth.", "celsius": [150, 250, 350, 450], "gas_pressure_Pa": 10, "log10_collisions_with_a_site_per_second": [4.1, 4.0, 4.0, 4.0], "the_whole_molecule": {"vibrations": "calculated", "entropy_of_adsorption_J_per_mol_K_at_250_C_and_1_bar": -251, "desorption": {"log10_prefactor_per_second_at_250_C": 20.9, "arrhenius_activation_energy_eV_at_250_C": {"r²SCAN+rVV10": 1.37, "rev-vdW-DF2": 1.12, "optB88-vdW": 1.68, "HSE06-D3(BJ)": 1.3, "ωB97M-V": 1.45}, "log10_rate_constant_per_second": {"r²SCAN+rVV10": [4.5, 7.7, 9.8, 11.3], "rev-vdW-DF2": [7.5, 10.1, 11.8, 13.0], "optB88-vdW": [0.9, 4.7, 7.3, 9.2], "HSE06-D3(BJ)": [5.3, 8.3, 10.3, 11.8], "ωB97M-V": [3.6, 6.9, 9.2, 10.8], "spread": [6.6, 5.4, 4.5, 3.8]}}, "log10_share_of_sites_taken_if_it_did_not_react": {"r²SCAN+rVV10": [-0.6, -3.7, -5.8, -7.3], "rev-vdW-DF2": [-3.4, -6.1, -7.8, -9.1], "optB88-vdW": [0.0, -0.8, -3.3, -5.2], "HSE06-D3(BJ)": [-1.3, -4.3, -6.3, -7.8], "ωB97M-V": [-0.1, -2.9, -5.2, -6.8], "spread": [3.4, 5.3, 4.5, 3.9]}}, "reactions": [{"equation": "O–H* + Hf(OtBu)₄ → O–Hf(OtBu)₃* + tBuOH", "note": "No barrier was found on the path to its product, so its rate is an upper limit.", "vibrations": "calculated", "desorption_of_its_by_product": {"log10_prefactor_per_second_at_250_C": 18.9, "arrhenius_activation_energy_eV_at_250_C": {"r²SCAN+rVV10": 1.19, "rev-vdW-DF2": 1.09, "optB88-vdW": 1.3, "HSE06-D3(BJ)": 1.01, "ωB97M-V": 1.16}, "log10_rate_constant_per_second": {"r²SCAN+rVV10": [4.7, 7.4, 9.3, 10.6], "rev-vdW-DF2": [5.9, 8.4, 10.1, 11.2], "optB88-vdW": [3.4, 6.3, 8.3, 9.8], "HSE06-D3(BJ)": [6.8, 9.2, 10.7, 11.8], "ωB97M-V": [5.0, 7.7, 9.5, 10.8], "spread": [3.4, 2.9, 2.4, 2.0]}}, "log10_chance_that_a_colliding_molecule_reacts_before_it_leaves": {"r²SCAN+rVV10": [0.0, 0.0, 0.0, 0.0], "rev-vdW-DF2": [0.0, 0.0, 0.0, -0.1], "optB88-vdW": [0.0, 0.0, 0.0, 0.0], "HSE06-D3(BJ)": [0.0, 0.0, 0.0, 0.0], "ωB97M-V": [0.0, 0.0, 0.0, 0.0], "spread": [0.0, 0.0, 0.0, 0.1]}, "log10_rate_per_site_per_second_if_it_were_the_only_reaction": {"r²SCAN+rVV10": [4.1, 4.0, 4.0, 4.0], "rev-vdW-DF2": [4.1, 4.0, 4.0, 3.9], "optB88-vdW": [4.1, 4.0, 4.0, 4.0], "HSE06-D3(BJ)": [4.1, 4.0, 4.0, 4.0], "ωB97M-V": [4.1, 4.0, 4.0, 4.0], "spread": [0.0, 0.0, 0.0, 0.1]}}, {"equation": "Hf(OtBu)₄ → Hf(OtBu)₃* + OtBu*", "note": "By r²SCAN+rVV10 at 150 °C its product mostly falls back, so its rate rests on the assumed further step, and would be higher if that is quicker.", "vibrations": "calculated and estimated", "over_its_transition_state_from_the_bound_molecule": {"log10_prefactor_per_second_at_250_C": 11.5, "log10_rate_constant_per_second": {"r²SCAN+rVV10": [10.4, 10.6, 10.7, 10.8], "rev-vdW-DF2": [9.1, 9.6, 9.9, 10.1], "optB88-vdW": [9.8, 10.1, 10.3, 10.5], "HSE06-D3(BJ)": [11.0, 11.1, 11.1, 11.2], "ωB97M-V": [8.8, 9.3, 9.6, 9.9], "spread": [2.2, 1.8, 1.5, 1.3]}}, "log10_rate_per_site_per_second_if_it_were_the_only_reaction": {"r²SCAN+rVV10": [-0.3, -3.7, -6.1, -7.8], "rev-vdW-DF2": [-3.5, -6.4, -8.4, -9.8], "optB88-vdW": [0.7, -0.5, -3.4, -5.5], "HSE06-D3(BJ)": [0.3, -3.3, -5.8, -7.5], "ωB97M-V": [-2.3, -4.9, -7.1, -8.7], "spread": [4.2, 5.9, 5.0, 4.3]}}]}, "notes_on_the_results": {"doubts": ["D3's coefficients for W switch near these structures, by a step of about 0.13 eV for each such atom, so HSE06-D3(BJ)'s values are less sure."]}, "run_times": ["placing of the adsorbate's starts, by geometry alone: 13 s on 4 vCPUs (AMD EPYC).", "relaxations with a learned potential, and not DFT, 2 runs (162 atoms): 2 to 65 s each on one shared H100.", "anneals by molecular dynamics, and relaxations with a learned potential, and not DFT, 4 runs (147 to 162 atoms): 23 to 52 s each on one shared H100.", "search for poses with the learned potential PET-MAD-S 1.6.0 and D3 (162 atoms): 3,097 s on 16 vCPUs (AMD EPYC).", "r²SCAN+rVV10 relaxation, with the learned potential PET-MAD choosing the steps, 17 runs (105 to 162 atoms): 45 to 540 s each on 16 vCPUs (AMD EPYC, Intel Xeon).", "r²SCAN+rVV10 single point, with a search for lower electronic states, 18 runs (105 to 162 atoms): 93 to 377 s each on 16 vCPUs (AMD EPYC, Intel Xeon).", "r²SCAN+rVV10 relaxation of a molecule in the DFT code, with the learned potential PET-MAD choosing the steps (57 atoms): 172 s on 16 vCPUs (AMD EPYC).", "r²SCAN+rVV10 single point of a molecule in the DFT code, with a search for lower electronic states (57 atoms): 72 s on 16 vCPUs (AMD EPYC).", "search for the step's paths with the learned potential PET-MAD and D3(BJ), 2 runs (162 atoms): 6,785 to 19,680 s each on 16 vCPUs (AMD EPYC).", "first guesses at the step's saddles with the learned potential PET-MAD and D3(BJ), 2 runs (162 atoms): 782 to 810 s each on 16 vCPUs (AMD EPYC).", "searches for saddles and their ends with a learned potential, and not DFT, 6 runs (162 atoms): 34 to 329 s each on one shared H100.", "turning groups about their bonds, with no energies, 2 runs: 3 s each on 4 vCPUs (AMD EPYC).", "checks of the proposed structures with the learned potential PET-MAD and D3(BJ), 2 runs (162 atoms): 512 to 2,334 s each on 8 vCPUs (AMD EPYC).", "r²SCAN+rVV10 search for saddles and their ends in the DFT code, with the learned potential PET-MAD choosing the steps, 3 runs (162 atoms): 485 to 9,295 s each on 16 vCPUs (AMD EPYC).", "r²SCAN+rVV10 relaxation of a molecule in the DFT code, with the learned potential PET-MAD choosing the steps, 2 runs (15 atoms): 32 to 55 s each on 8 vCPUs (AMD EPYC).", "r²SCAN+rVV10 single point of a molecule in the DFT code, with a search for lower electronic states, 2 runs (15 atoms): 40 to 53 s each on 8 vCPUs (AMD EPYC).", "rev-vdW-DF2 single point of a molecule in the DFT code, with a search for lower electronic states (57 atoms): 38 s on 16 vCPUs (AMD EPYC).", "optB88-vdW single point of a molecule in the DFT code, with a search for lower electronic states (57 atoms): 37 s on 16 vCPUs (AMD EPYC).", "HSE06-D3(BJ) single point of a molecule in the DFT code, with a search for lower electronic states (57 atoms): 13 s on one H200.", "ωB97M-V single point of a molecule in the DFT code, with a search for lower electronic states (57 atoms): 29 s on one H200.", "rev-vdW-DF2 single point of a molecule in the DFT code, with a search for lower electronic states, 2 runs (15 atoms): 24 to 30 s each on 8 vCPUs (AMD EPYC).", "optB88-vdW single point of a molecule in the DFT code, with a search for lower electronic states, 2 runs (15 atoms): 24 to 30 s each on 8 vCPUs (AMD EPYC).", "HSE06-D3(BJ) single point of a molecule in the DFT code, with a search for lower electronic states, 2 runs (15 atoms): 28 to 39 s each on 8 vCPUs (AMD EPYC).", "ωB97M-V single point of a molecule in the DFT code, with a search for lower electronic states, 2 runs (15 atoms): 76 to 111 s each on 8 vCPUs (AMD EPYC).", "rev-vdW-DF2 single point, with a search for lower electronic states, 3 runs (105 to 162 atoms): 54 to 375 s each on 16 vCPUs (AMD EPYC, Intel Xeon).", "optB88-vdW single point, with a search for lower electronic states, 3 runs (105 to 162 atoms): 71 to 98 s each on 16 vCPUs (AMD EPYC, Intel Xeon).", "HSE06-D3(BJ) single point, with a search for lower electronic states, 2 runs (105 to 162 atoms): 20 to 30 s each on one H200.", "ωB97M-V single point, with a search for lower electronic states, 2 runs (105 to 162 atoms): 62 to 64 s each on one H200.", "rev-vdW-DF2 single points on 2 structures in the DFT code, with a search for lower electronic states, 2 runs (162 atoms): 149 to 189 s each on 16 vCPUs (AMD EPYC).", "optB88-vdW single points on 2 structures in the DFT code, with a search for lower electronic states, 2 runs (162 atoms): 169 to 181 s each on 16 vCPUs (AMD EPYC).", "HSE06-D3(BJ) single points on 2 structures in the DFT code, with a search for lower electronic states, 2 runs (162 atoms): 41 to 46 s each on one H200.", "ωB97M-V single points on 2 structures in the DFT code, with a search for lower electronic states, 2 runs (162 atoms): 125 to 152 s each on one H200.", "rev-vdW-DF2 single points on 3 structures in the DFT code, with a search for lower electronic states (162 atoms): 325 s on 16 vCPUs (AMD EPYC).", "optB88-vdW single points on 3 structures in the DFT code, with a search for lower electronic states (162 atoms): 284 s on 16 vCPUs (AMD EPYC).", "HSE06-D3(BJ) single points on 3 structures in the DFT code, with a search for lower electronic states (162 atoms): 57 s on one H200.", "ωB97M-V single points on 3 structures in the DFT code, with a search for lower electronic states (162 atoms): 175 s on one H200.", "r²SCAN+rVV10 force constants by finite differences in the DFT code, 25 runs (57 to 162 atoms): 101 to 2,330 s each on 16 vCPUs (AMD EPYC, Intel Xeon).", "r²SCAN+rVV10 force constants by finite differences in the DFT code (15 atoms): 486 s on 8 vCPUs (AMD EPYC).", "HSE06-D3(BJ) single point, with a search for lower electronic states (147 atoms): 567 s on 16 vCPUs (AMD EPYC).", "a run of the DFT code that needed more memory (147 atoms): 1,087 s on 16 vCPUs (Intel Xeon).", "ωB97M-V single point, with a search for lower electronic states (147 atoms): 1,569 s on 32 vCPUs (AMD EPYC)."]}